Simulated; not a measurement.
{"defect": "a vacancy of Si", "place": "7.8 Å into the Si from interface 2, Si(111) under SiO₂", "stack": "SiO₂ on Si(111)", "series": ["the Si vacancy in a stack of SiO₂ on Si(111), by its depth at interface 2, Si(111) under SiO₂"], "model": "The clean cell has 273 atoms and is 11.5 × 13.3 Å in the plane. It repeats 18 Å of Si and 12 Å of amorphous SiO₂, with no vacuum. In the plane the Si has r²SCAN's lattice constant (a = 5.444 Å). The film is one small, fully bonded network of about 2.3 g/cm³, which stands in for the glass. The channel's atoms with one, two and three bonds to O number 10, 1 and 0 at interface 1, and 10, 0 and 0 at interface 2. The cell is one of 48 networks that were annealed by switching bonds under a model of springs, with six H atoms on chosen sorts of site. The learned potential PET-MAD relaxed the lowest, and r²SCAN chose among eight for a low energy, a clean gap, a small field in the channel and a usual density. The cell was aged until 47 anneals and pushes with PET-MAD proposed nothing that r²SCAN put 0.01 eV lower. r²SCAN then relaxed its atoms and its period. A real interface has many local structures, and this is only one.", "method": "Plane-wave PAW DFT in our DFT code, with waves that fade out about a cutoff of 510 eV and end at 561, the one k-point (¼, ¼, ¼) and 0.01 eV of Gaussian smearing. The meta-GGA r²SCAN and the screened hybrid HSE06 each relaxed all the atoms, at a fixed lattice. The learned potential PET-MAD, which knows no charge, relaxed 64 starts near this site and proposed 29 forms. Rough neutral single points, and then the relaxed states' orbitals, suggested which charges could be stable with the Fermi level between about -0.2 and 1.4 eV on HSE06's scale below. No charge past ±4 was tried, nor past ±2 in a cell that differs from the clean one only by an O atom or an added H. r²SCAN relaxed the likeliest forms, and some that were built by rule, with the charge +2, +1, 0, −1, −2, −3 or −4. In each charge that it held, it also relaxed any new form among the lowest two that another learned potential found from those forms and 32 or more distortions. That search had two rounds, whose starts and forms are counted together, repeats included. The second had more and other distortions, and handed up to twice as many forms to r²SCAN. HSE06 relaxed the lowest of them and further starts, with the charge +2, +1, 0, −1, −2 or −3. Each charge's lowest state was then solved again, in every functional, with a free spin and a search for lower electronic states. A charge counts only if it stays at the defect. Its periodic images are removed by this study's own solution of Komsa and Pasquarello's model, with a Gaussian charge and a fitted dipole between layers of calculated permittivity, lined up at the far atoms. As a check, HSE06 relaxed each state again in a cell of twice the area, without that search. A layer's band edges are calculated apart, in the same functional on a k-mesh, and lined up by the potential at its inner atoms. They are the bulk material's, and lack a thin layer's confinement, though a monolayer's are those of the lone sheet. A crystal's have r²SCAN's shift from spin–orbit coupling, which nothing else has, and a glass's lie in the tails of its bands. No energy has vibrations or temperature.", "known_errors": "Against 10 measured levels of dangling bonds at Si and SiC under SiO₂, HSE06 was 0.58 eV off on average (28% of the gap). That failed our check, as it did no better between like cases than predicting no change. On Si its +1/0 levels were on average 0.31 eV too low (28%), and its 0/−1 levels 0.13 eV too high (12%). On SiC those of a C adatom over a second-layer C, which may not be the measured centre, were 2.01 eV too high (62%). Against 46 measured levels of main-group defects in bulk crystals, placed in the middle of such stacks' channels, HSE06 gave a value for 43, and was 0.13 eV off on average (7% of the gap). That missed our marks, but beat predicting no change between like cases. Against 24 measured levels of transition metals placed likewise, HSE06 was 0.18 eV off on average (13% of the gap). That passed our check. Against 9 measured levels in insulators, which are less surely assigned, HSE06 gave a value for 7, and was 0.54 eV off on average (8% of the insulator's calculated gap), mostly too low. That missed our marks, but beat predicting no change between like cases. Against 36 measured valence offsets at insulators, HSE06 was 0.73 eV off on average (36% of their size), mostly too low. That missed our marks, but beat predicting no change between like cases. HSE06's isotropic hyperfine couplings were a median of 22% from 9 measured ones. That missed our marks, but beat predicting no change between like cases. This stack's HSE06 barrier for holes from Si into amorphous SiO₂, as a mean over its interfaces, is 0.90 eV (20%) under the median of 4 laboratories' measurements. This stack's HSE06 barrier for electrons from the valence edge of Si into amorphous SiO₂, as a mean over its interfaces, is 0.34 eV (8%) under the median of 2 laboratories' measurements. A 4×4 k-mesh moved r²SCAN's formation energies of seven defects by up to 0.03 eV (about 1%) in a stack on Si that is 12 Å wide, and a Si vacancy's by 0.18 eV (about 5%) in one of 11 Å. The search for forms had one round unless the method says two, and it can miss a lower one, above all in a glass. After one round, a harder search put some charge over 0.1 eV lower in r²SCAN in 18 of 70 random defects, by 0.55 eV on average (19% of those formation energies) and up to 1.3. After two, a third round did so in 8 of 50 others, by 0.47 eV on average (23% of those formation energies) and up to 1.0. A state with fewer than two unpaired electrons had our DFT code's light search for lower electronic states, and its standard one lowered none of 180 such states. In 139 defects, VASP's r²SCAN levels on the same structures differed by 0.02 eV on average (0.8% of the first layer's HSE06 gap).", "notes": ["In r²SCAN charge 0 lies 0.16 eV lower, by its relaxation alone, once the defect has moved to a site nearby, which isn't counted here.", "In r²SCAN charge −1 lies 0.16 eV lower, by its relaxation alone, once the defect has moved to a site nearby, which isn't counted here.", "In charge −2 the atoms ended in different forms in HSE06 and r²SCAN, so part of their difference is one of structure.", "At a level outside the gap of Si, one of the two charges would in time give its carrier to those bands. It stays at the defect here, since this thin cell's gap is wider or its own atoms hold it."], "conventions": "Edges, levels and orbitals count from each functional's own valence edge of Si, where that layer comes nearest to the defect. A formation energy has the Fermi level there, and exchanges atoms with Si. A solid element has its r²SCAN structure, a dense k-mesh, and no spin unless it's Cr, Mn, Fe, Co or Ni. Atoms keep their numbers in the clean stack. The near atoms' places count from the defect's centre, with z across the layers. Each is at its periodic image nearest that, so a bond may cross the cell's edge. An IAO charge is an atom's charge in our DFT code's intrinsic atomic orbitals. A distortion includes any shift of whole layers against each other, which so small a cell can exaggerate.", "the_site_in_the_clean_stack_in_HSE06": {"atoms": [{"atom": "Si64", "bonds_angstrom": ["Si 2.355", "Si 2.355", "Si 2.356", "Si 2.357"], "bond_angles_degrees": [108.7, 108.9, 109.2, 109.4, 110.2, 110.4], "iao_charge": 0.0}], "distances_between_its_neighbours_angstrom": [3.83, 3.83, 3.84, 3.85, 3.86, 3.87]}, "band_edges_eV": {"HSE06": {"Si": {"valence": 0.0, "conduction": 1.13}, "amorphous SiO₂": {"valence": -3.65, "conduction": 3.83}}, "HISS": {"Si": {"valence": 0.0, "conduction": 1.41}, "amorphous SiO₂": {"valence": -4.15, "conduction": 4.39}}, "TASK": {"Si": {"valence": 0.0, "conduction": 1.0}, "amorphous SiO₂": {"valence": -3.4, "conduction": 5.09}}, "r²SCAN": {"Si": {"valence": 0.0, "conduction": 0.76}, "amorphous SiO₂": {"valence": -3.06, "conduction": 3.3}}, "G₀W₀ from HSE06, in the bulk crystal, on HSE06's scale, with no like correction to the defect's levels": {"known_error": "G₀W₀'s edges aren't shown to be better than the hybrids'. It has no vertex terms or vibrations, its gap of Si is 1.41 eV, or 26% over the 1.12 measured at room temperature, and a start from r²SCAN made seven crystals' gaps 6 to 15% narrower.", "Si": {"valence": -0.55, "conduction": 0.86}}}, "lowest held charges as the Fermi level rises through the gap of Si": {"HSE06": ["0", "−1", "−2"], "HISS": ["+2", "+1", "0", "−1", "−2"], "TASK": ["0", "−1", "−2"], "r²SCAN": ["0", "−1"]}, "charge_transition_levels": [{"charges": "+2/+1", "eV": {"HSE06": -0.1, "HISS": 0.06, "TASK": -0.39, "r²SCAN": -0.28}, "against Si": {"under the valence edge": ["HSE06", "TASK", "r²SCAN"], "in the gap": ["HISS"]}, "in_HSE06": {"both_charges_can_be_the_lowest": true, "mass_weighted_distortion_angstrom_root_u": 5.3, "from the edges of Si, eV": {"over_valence": -0.1, "under_conduction": 1.23}, "from the edges of amorphous SiO₂, eV": {"over_valence": 3.55, "under_conduction": 3.92}, "at the fixed atoms of charge +2": {"vertical_level_eV": 0.04, "relaxation_energy_eV": 0.14}, "at the fixed atoms of charge +1": {"vertical_level_eV": -0.34, "relaxation_energy_eV": 0.24}, "eV in a cell of twice the area": 0.0}}, {"charges": "+1/0", "eV": {"HSE06": -0.03, "HISS": 0.27, "TASK": -0.23, "r²SCAN": -0.11}, "against Si": {"under the valence edge": ["HSE06", "TASK", "r²SCAN"], "in the gap": ["HISS"]}, "in_HSE06": {"both_charges_can_be_the_lowest": true, "mass_weighted_distortion_angstrom_root_u": 9.8, "from the edges of Si, eV": {"over_valence": -0.03, "under_conduction": 1.15}, "from the edges of amorphous SiO₂, eV": {"over_valence": 3.62, "under_conduction": 3.85}, "at the fixed atoms of charge +1": {"vertical_level_eV": 0.29, "relaxation_energy_eV": 0.32}, "eV in a cell of twice the area": 0.04}}, {"charges": "0/−1", "eV": {"HSE06": 0.8, "HISS": 0.98, "TASK": 0.67, "r²SCAN": 0.58}, "against Si": {"in the gap": ["HSE06", "HISS", "TASK", "r²SCAN"]}, "in_HSE06": {"both_charges_can_be_the_lowest": true, "mass_weighted_distortion_angstrom_root_u": 2.6, "from the edges of Si, eV": {"over_valence": 0.8, "under_conduction": 0.32}, "from the edges of amorphous SiO₂, eV": {"over_valence": 4.45, "under_conduction": 3.02}, "at the fixed atoms of charge 0": {"vertical_level_eV": 1.0, "relaxation_energy_eV": 0.2}, "at the fixed atoms of charge −1": {"vertical_level_eV": 0.63, "relaxation_energy_eV": 0.17}, "eV in a cell of twice the area": 0.75}}, {"charges": "−1/−2", "eV": {"HSE06": 1.0, "HISS": 1.34, "TASK": 0.8, "r²SCAN": 0.76}, "against Si": {"in the gap": ["HSE06", "HISS", "TASK"], "over the conduction edge": ["r²SCAN"]}, "in_HSE06": {"both_charges_can_be_the_lowest": true, "mass_weighted_distortion_angstrom_root_u": 8.2, "note": "The two charges differ in their bonds, so the distortion and any relaxation energy include that rebonding, which may have a barrier.", "from the edges of Si, eV": {"over_valence": 1.0, "under_conduction": 0.13}, "from the edges of amorphous SiO₂, eV": {"over_valence": 4.65, "under_conduction": 2.83}, "at the fixed atoms of charge −1": {"vertical_level_eV": 1.41, "relaxation_energy_eV": 0.41}, "at the fixed atoms of charge −2": {"vertical_level_eV": 0.76, "relaxation_energy_eV": 0.24}, "eV in a cell of twice the area": 0.98}}], "U = E(q+1) + E(q−1) − 2E(q), in eV, by q": {"+1": {"HSE06": 0.07, "HISS": 0.21, "TASK": 0.15, "r²SCAN": 0.17}, "0": {"HSE06": 0.83, "HISS": 0.71, "TASK": 0.9, "r²SCAN": 0.68}, "−1": {"HSE06": 0.2, "HISS": 0.36, "TASK": 0.13, "r²SCAN": 0.18}, "−2": {"r²SCAN": 0.66}}, "charge_states": [{"charge": "+2", "formation_energy_eV": {"HSE06": 4.23, "HISS": 4.32, "r²SCAN": 4.34}, "in_HSE06": {"net_spin_moment_mu_B": 0, "atoms": [{"atom": "Si55", "bonds_angstrom": {"Si66": 2.343, "Si68": 2.344, "Si43": 2.346}, "bond_angles_degrees": [111.6, 111.6, 111.7], "iao_charge": 0.02, "iao_charge_in_the_clean_stack": 0.0}, {"atom": "Si49", "bonds_angstrom": {"Si37": 2.336, "Si62": 2.361, "Si61": 2.371}, "bond_angles_degrees": [111.5, 112.1, 113.0], "iao_charge": 0.07, "iao_charge_in_the_clean_stack": 0.0}, {"atom": "Si53", "bonds_angstrom": {"Si41": 2.341, "Si69": 2.344, "Si72": 2.351}, "bond_angles_degrees": [110.9, 112.3, 112.4], "iao_charge": 0.05, "iao_charge_in_the_clean_stack": 0.0}, {"atom": "Si76", "bonds_angstrom": {"Si85": 2.337, "Si91": 2.338, "Si95": 2.351}, "bond_angles_degrees": [113.4, 113.6, 114.4], "iao_charge": 0.1, "iao_charge_in_the_clean_stack": 0.0}], "distances_across_the_defect_angstrom": {"Si55–Si53": 3.95, "Si55–Si49": 3.95, "Si49–Si53": 3.96, "Si55–Si76": 4.03, "Si49–Si76": 4.06, "Si53–Si76": 4.07}, "largest_move_of_a_host_atom_angstrom": {"within 5 Å": 0.15, "beyond": 0.06}, "localised_orbitals": [{"eV": 0.04, "spin": "both", "filling": 0.0, "share_on_the_near_atoms": 0.67, "largest_shares": {"Si49": 0.2, "Si53": 0.12, "Si55": 0.11, "Si76": 0.06}}, {"eV": 0.19, "spin": "both", "filling": 0.0, "share_on_the_near_atoms": 0.65, "largest_shares": {"Si76": 0.26, "Si53": 0.18}}, {"eV": 0.33, "spin": "both", "filling": 0.0, "share_on_the_near_atoms": 0.68, "largest_shares": {"Si55": 0.21, "Si49": 0.16, "Si76": 0.06, "Si53": 0.05}}], "included_correction_for_periodic_images_eV": 0.21, "near_atoms_angstrom": {"Si55": [-1.94, 1.15, -0.83], "Si53": [0.03, -2.27, -0.86], "Si49": [2.01, 1.15, -0.82], "Si76": [0.0, 0.01, 2.51], "Si68": [-3.78, -0.02, 0.01], "Si72": [-1.91, -3.29, 0.0], "Si91": [1.97, -1.13, 3.07], "Si37": [1.87, 1.09, -3.15], "Si85": [0.01, 2.27, 3.08], "Si66": [-1.87, 3.35, -0.01], "Si69": [1.96, -3.3, -0.01], "Si43": [-1.88, 1.11, -3.17], "Si41": [0.02, -2.17, -3.19], "Si62": [1.92, 3.35, 0.02], "Si95": [-1.95, -1.12, 3.17], "Si61": [3.89, -0.02, 0.02], "Si80": [-3.83, 0.01, 2.35]}}, "change of HSE06's formation energy in a cell of twice the area, eV": -0.06}, {"charge": "+1", "formation_energy_eV": {"HSE06": 4.13, "HISS": 4.37, "r²SCAN": 4.06}, "in_HSE06": {"net_spin_moment_mu_B": 1, "atoms": [{"atom": "Si55", "bonds_angstrom": {"Si68": 2.323, "Si66": 2.325, "Si43": 2.332}, "bond_angles_degrees": [113.6, 115.4, 115.6], "iao_charge": 0.12, "iao_charge_in_the_clean_stack": 0.0}, {"atom": "Si49", "bonds_angstrom": {"Si37": 2.336, "Si62": 2.343, "Si61": 2.359}, "bond_angles_degrees": [109.8, 110.7, 110.9], "iao_charge": -0.04, "iao_charge_in_the_clean_stack": 0.0}, {"atom": "Si53", "bonds_angstrom": {"Si72": 2.363, "Si69": 2.374, "Si41": 2.445}, "bond_angles_degrees": [101.9, 103.3, 107.3], "iao_charge": -0.02, "iao_charge_in_the_clean_stack": 0.0}, {"atom": "Si76", "bonds_angstrom": {"Si91": 2.373, "Si95": 2.379, "Si85": 2.443}, "bond_angles_degrees": [103.3, 103.4, 108.0], "iao_charge": 0.0, "iao_charge_in_the_clean_stack": 0.0}], "distances_across_the_defect_angstrom": {"Si53–Si76": 3.17, "Si49–Si53": 3.74, "Si49–Si76": 3.74, "Si55–Si53": 3.87, "Si55–Si76": 3.88, "Si55–Si49": 4.08}, "largest_move_of_a_host_atom_angstrom": {"within 5 Å": 0.36, "beyond": 0.15}, "hirshfeld_spins": {"Si49": 0.42}, "hyperfine_couplings_MHz": [{"atom": "Si49", "isotope": "Si-29", "isotropic": -266.8, "principal_values": [-372.7, -214.3, -213.2]}, {"atom": "Si53", "isotope": "Si-29", "isotropic": -57.5, "principal_values": [-67.5, -53.5, -51.6]}, {"atom": "Si76", "isotope": "Si-29", "isotropic": -42.6, "principal_values": [-50.6, -39.3, -37.9]}, {"atom": "Si55", "isotope": "Si-29", "isotropic": -33.7, "principal_values": [-45.4, -29.0, -26.8]}], "localised_orbitals": [{"eV": -0.33, "spin": "up", "filling": 1.0, "share_on_the_near_atoms": 0.4, "largest_shares": {"Si49": 0.17, "Si76": 0.04, "Si53": 0.03}}, {"eV": 0.32, "spin": "down", "filling": 0.0, "share_on_the_near_atoms": 0.65, "largest_shares": {"Si55": 0.28, "Si49": 0.08, "Si76": 0.06}}, {"eV": 0.42, "spin": "up", "filling": 0.0, "share_on_the_near_atoms": 0.67, "largest_shares": {"Si55": 0.34, "Si49": 0.07}}, {"eV": 0.6, "spin": "up", "filling": 0.0, "share_on_the_near_atoms": 0.65, "largest_shares": {"Si53": 0.21, "Si76": 0.2, "Si41": 0.06, "Si85": 0.06}}], "included_correction_for_periodic_images_eV": 0.05, "near_atoms_angstrom": {"Si53": [-0.01, -1.99, -0.54], "Si76": [-0.02, -0.19, 2.07], "Si49": [1.98, 1.17, -0.78], "Si55": [-2.1, 1.25, -0.88], "Si85": [0.01, 2.1, 2.93], "Si41": [0.02, -2.07, -2.98], "Si91": [1.92, -1.16, 3.03], "Si69": [1.91, -3.27, 0.02], "Si72": [-1.9, -3.28, 0.03], "Si68": [-3.82, -0.02, 0.02], "Si37": [1.91, 1.16, -3.12], "Si95": [-1.92, -1.15, 3.13], "Si66": [-1.87, 3.4, -0.01], "Si61": [3.89, 0.02, 0.01], "Si43": [-1.89, 1.16, -3.2], "Si62": [1.96, 3.37, 0.0], "Si80": [-3.83, -0.03, 2.36]}}, "change of HSE06's formation energy in a cell of twice the area, eV": 0.03}, {"charge": "0", "formation_energy_eV": {"HSE06": 4.1, "HISS": 4.64, "r²SCAN": 3.95}, "in_HSE06": {"net_spin_moment_mu_B": 0, "atoms": [{"atom": "Si55", "bonds_angstrom": {"Si68": 2.349, "Si43": 2.353, "Si66": 2.492}, "bond_angles_degrees": [101.0, 101.6, 107.8], "iao_charge": -0.02, "iao_charge_in_the_clean_stack": 0.0}, {"atom": "Si49", "bonds_angstrom": {"Si62": 2.375, "Si61": 2.385, "Si37": 2.498}, "bond_angles_degrees": [99.1, 99.5, 107.3], "iao_charge": -0.01, "iao_charge_in_the_clean_stack": 0.0}, {"atom": "Si53", "bonds_angstrom": {"Si41": 2.35, "Si72": 2.35, "Si69": 2.486}, "bond_angles_degrees": [100.4, 101.0, 107.9], "iao_charge": -0.03, "iao_charge_in_the_clean_stack": 0.0}, {"atom": "Si76", "bonds_angstrom": {"Si91": 2.362, "Si85": 2.363, "Si95": 2.532}, "bond_angles_degrees": [99.2, 99.2, 109.3], "iao_charge": 0.0, "iao_charge_in_the_clean_stack": 0.0}], "distances_across_the_defect_angstrom": {"Si49–Si76": 2.82, "Si55–Si53": 3.05, "Si55–Si49": 3.55, "Si49–Si53": 3.57, "Si55–Si76": 3.58, "Si53–Si76": 3.59}, "largest_move_of_a_host_atom_angstrom": {"within 5 Å": 0.55, "beyond": 0.25}, "localised_orbitals": [{"eV": -0.44, "spin": "both", "filling": 1.0, "share_on_the_near_atoms": 0.44, "largest_shares": {"Si53": 0.07, "Si55": 0.06, "Si49": 0.06, "Si76": 0.05}}, {"eV": 0.96, "spin": "both", "filling": 0.0, "share_on_the_near_atoms": 0.64, "largest_shares": {"Si53": 0.16, "Si55": 0.16, "Si66": 0.05, "Si69": 0.05}}, {"eV": 1.13, "spin": "both", "filling": 0.0, "share_on_the_near_atoms": 0.62, "largest_shares": {"Si76": 0.15, "Si49": 0.14, "Si95": 0.07, "Si37": 0.05}}], "included_correction_for_periodic_images_eV": 0.0, "near_atoms_angstrom": {"Si76": [0.35, 0.2, 1.99], "Si49": [1.74, 1.0, -0.33], "Si55": [-1.77, 0.75, -0.84], "Si53": [-0.26, -1.9, -0.85], "Si37": [1.74, 1.02, -2.82], "Si95": [-1.69, -0.98, 2.93], "Si69": [1.74, -3.13, -0.05], "Si66": [-1.8, 3.11, -0.05], "Si68": [-3.83, -0.04, -0.04], "Si85": [0.11, 2.28, 3.07], "Si91": [2.04, -1.05, 3.07], "Si72": [-1.97, -3.31, -0.06], "Si62": [1.96, 3.33, 0.07], "Si61": [3.87, 0.01, 0.06], "Si43": [-1.97, 1.05, -3.17], "Si41": [-0.09, -2.22, -3.18], "Si80": [-3.72, 0.02, 2.3]}}, "change of HSE06's formation energy in a cell of twice the area, eV": 0.1, "higher_forms_without_the_electronic_search": {"HSE06": [{"eV_higher": 0.18, "net_spin_moment_mu_B": 0, "new_bonds_angstrom": {"Si76–Si80": 2.34, "Si76–Si84": 2.36, "Si76–Si107": 2.37, "Si85–Si95": 2.36, "Si91–Si95": 2.5}, "broken_bonds_angstrom": {"Si76–Si85": 3.84, "Si76–Si91": 3.74, "Si80–Si95": 3.65, "Si84–Si95": 3.77, "Si95–Si107": 4.08}}], "r²SCAN": [{"eV_higher": 0.18, "net_spin_moment_mu_B": 0}]}}, {"charge": "−1", "formation_energy_eV": {"HSE06": 4.9, "HISS": 5.62, "r²SCAN": 4.53}, "in_HSE06": {"net_spin_moment_mu_B": 1, "atoms": [{"atom": "Si55", "bonds_angstrom": {"Si68": 2.347, "Si43": 2.351, "Si66": 2.401}, "bond_angles_degrees": [103.2, 104.5, 104.7], "iao_charge": -0.15, "iao_charge_in_the_clean_stack": 0.0}, {"atom": "Si49", "bonds_angstrom": {"Si62": 2.384, "Si61": 2.388, "Si37": 2.498}, "bond_angles_degrees": [98.0, 98.3, 106.0], "iao_charge": 0.03, "iao_charge_in_the_clean_stack": 0.0}, {"atom": "Si53", "bonds_angstrom": {"Si72": 2.346, "Si41": 2.351, "Si69": 2.399}, "bond_angles_degrees": [102.8, 102.9, 104.2], "iao_charge": -0.17, "iao_charge_in_the_clean_stack": 0.0}, {"atom": "Si76", "bonds_angstrom": {"Si91": 2.376, "Si85": 2.379, "Si95": 2.538}, "bond_angles_degrees": [97.8, 97.9, 107.7], "iao_charge": 0.04, "iao_charge_in_the_clean_stack": 0.0}], "distances_across_the_defect_angstrom": {"Si49–Si76": 2.71, "Si55–Si53": 3.37, "Si53–Si76": 3.47, "Si49–Si53": 3.48, "Si55–Si49": 3.49, "Si55–Si76": 3.49}, "largest_move_of_a_host_atom_angstrom": {"within 5 Å": 0.6, "beyond": 0.26}, "hirshfeld_spins": {"Si55": 0.23, "Si53": 0.21, "Si66": 0.06, "Si69": 0.06}, "hyperfine_couplings_MHz": [{"atom": "Si55", "isotope": "Si-29", "isotropic": -356.9, "principal_values": [-410.1, -332.0, -328.6]}, {"atom": "Si53", "isotope": "Si-29", "isotropic": -335.6, "principal_values": [-383.3, -313.5, -310.1]}, {"atom": "Si69", "isotope": "Si-29", "isotropic": -42.3, "principal_values": [-54.4, -37.2, -35.3]}, {"atom": "Si66", "isotope": "Si-29", "isotropic": -38.7, "principal_values": [-50.1, -33.9, -32.0]}], "localised_orbitals": [{"eV": 0.05, "spin": "up", "filling": 1.0, "share_on_the_near_atoms": 0.6, "largest_shares": {"Si53": 0.13, "Si55": 0.09, "Si49": 0.07, "Si76": 0.06}}, {"eV": 0.29, "spin": "down", "filling": 1.0, "share_on_the_near_atoms": 0.68, "largest_shares": {"Si53": 0.16, "Si55": 0.14, "Si49": 0.07, "Si76": 0.06}}, {"eV": 0.68, "spin": "up", "filling": 1.0, "share_on_the_near_atoms": 0.62, "largest_shares": {"Si55": 0.17, "Si53": 0.17, "Si69": 0.05, "Si66": 0.05}}, {"eV": 1.38, "spin": "down", "filling": 0.0, "share_on_the_near_atoms": 0.64, "largest_shares": {"Si53": 0.14, "Si55": 0.14, "Si76": 0.06, "Si49": 0.05}}, {"eV": 1.45, "spin": "up", "filling": 0.0, "share_on_the_near_atoms": 0.57, "largest_shares": {"Si76": 0.16, "Si49": 0.14, "Si95": 0.08, "Si107": 0.05}}, {"eV": 1.49, "spin": "down", "filling": 0.0, "share_on_the_near_atoms": 0.57, "largest_shares": {"Si76": 0.12, "Si49": 0.1, "Si55": 0.07, "Si95": 0.06}}], "included_correction_for_periodic_images_eV": 0.06, "near_atoms_angstrom": {"Si76": [0.33, 0.18, 1.9], "Si49": [1.68, 0.97, -0.31], "Si53": [-0.1, -1.99, -0.78], "Si55": [-1.78, 0.93, -0.78], "Si37": [1.72, 1.01, -2.81], "Si95": [-1.69, -0.98, 2.9], "Si69": [1.81, -3.26, -0.07], "Si66": [-1.89, 3.22, -0.07], "Si85": [0.09, 2.26, 3.03], "Si91": [2.02, -1.06, 3.02], "Si68": [-3.81, 0.0, -0.06], "Si72": [-1.9, -3.32, -0.08], "Si62": [1.93, 3.31, 0.06], "Si61": [3.84, 0.01, 0.05], "Si41": [-0.06, -2.25, -3.11], "Si43": [-1.99, 1.08, -3.11], "Si80": [-3.72, 0.02, 2.28]}}, "change of HSE06's formation energy in a cell of twice the area, eV": 0.05, "higher_forms_without_the_electronic_search": {"HSE06": [{"eV_higher": 0.04, "net_spin_moment_mu_B": 1}], "r²SCAN": [{"eV_higher": 0.07, "net_spin_moment_mu_B": 1}]}}, {"charge": "−2", "formation_energy_eV": {"HSE06": 5.9, "HISS": 6.96, "r²SCAN": 5.29}, "in_HSE06": {"net_spin_moment_mu_B": 0, "atoms": [{"atom": "Si55", "bonds_angstrom": {"Si66": 2.356, "Si68": 2.359, "Si43": 2.434, "Si76": 2.634}, "bond_angles_degrees": [100.5, 100.8, 107.2, 107.3, 108.2, 131.2], "iao_charge": -0.09, "iao_charge_in_the_clean_stack": 0.0}, {"atom": "Si49", "bonds_angstrom": {"Si62": 2.356, "Si61": 2.36, "Si37": 2.417, "Si76": 2.558}, "bond_angles_degrees": [100.9, 101.1, 107.3, 107.5, 107.8, 130.6], "iao_charge": -0.07, "iao_charge_in_the_clean_stack": 0.0}, {"atom": "Si53", "bonds_angstrom": {"Si69": 2.351, "Si72": 2.357, "Si41": 2.424}, "bond_angles_degrees": [100.8, 101.1, 107.1], "iao_charge": -0.11, "iao_charge_in_the_clean_stack": 0.0}, {"atom": "Si76", "bonds_angstrom": {"Si49": 2.558, "Si91": 2.609, "Si85": 2.615, "Si55": 2.634}, "bond_angles_degrees": [85.8, 86.1, 94.9, 96.5, 96.8, 177.0], "iao_charge": 0.12, "iao_charge_in_the_clean_stack": 0.0}, {"atom": "Si95", "bonds_angstrom": {"Si80": 2.338, "Si84": 2.354, "Si107": 2.429}, "bond_angles_degrees": [101.2, 102.1, 106.7], "iao_charge": -0.15, "iao_charge_in_the_clean_stack": 0.0}], "distances_across_the_defect_angstrom": {"Si49–Si76": 2.56, "Si55–Si76": 2.63, "Si53–Si76": 2.66, "Si55–Si49": 3.54, "Si55–Si53": 3.55, "Si49–Si53": 3.56}, "new_bonds_angstrom": {"Si49–Si76": 2.56, "Si55–Si76": 2.63}, "broken_bonds_angstrom": {"Si76–Si95": 2.78}, "largest_move_of_a_host_atom_angstrom": {"within 5 Å": 1.24, "beyond": 0.26}, "localised_orbitals": [{"eV": 0.68, "spin": "both", "filling": 1.0, "share_on_the_near_atoms": 0.59, "largest_shares": {"Si95": 0.18, "Si49": 0.11, "Si76": 0.06, "Si85": 0.05}}, {"eV": 0.83, "spin": "both", "filling": 1.0, "share_on_the_near_atoms": 0.54, "largest_shares": {"Si53": 0.09, "Si55": 0.09, "Si91": 0.09, "Si85": 0.08}}, {"eV": 1.79, "spin": "both", "filling": 0.0, "share_on_the_near_atoms": 0.47, "largest_shares": {"Si76": 0.1, "Si55": 0.06, "Si91": 0.06, "Si53": 0.04}}], "included_correction_for_periodic_images_eV": 0.21, "near_atoms_angstrom": {"Si76": [0.08, 0.05, 1.13], "Si55": [-1.73, 1.05, -0.5], "Si53": [0.03, -2.03, -0.52], "Si49": [1.8, 1.05, -0.47], "Si91": [1.78, -1.03, 2.79], "Si85": [0.01, 2.07, 2.79], "Si95": [-1.76, -1.02, 2.92], "Si37": [1.86, 1.09, -2.89], "Si43": [-1.85, 1.1, -2.93], "Si41": [0.02, -2.15, -2.94], "Si68": [-3.79, 0.02, 0.02], "Si72": [-1.87, -3.33, 0.0], "Si69": [1.91, -3.34, -0.02], "Si66": [-1.92, 3.35, -0.02], "Si61": [3.88, 0.05, 0.01], "Si62": [1.97, 3.35, 0.02], "Si80": [-3.81, -0.04, 2.35], "Si84": [-1.92, -3.3, 2.35], "Si107": [-1.93, -1.09, 5.34]}}, "change of HSE06's formation energy in a cell of twice the area, eV": 0.03, "higher_forms_without_the_electronic_search": {"r²SCAN": [{"eV_higher": 0.05, "net_spin_moment_mu_B": 0, "new_bonds_angstrom": {"Si49–Si76": 2.56}, "broken_bonds_angstrom": {"Si76–Si95": 2.81}}, {"eV_higher": 0.11, "net_spin_moment_mu_B": 0, "new_bonds_angstrom": {"Si49–Si53": 2.55, "Si49–Si55": 2.43, "Si49–Si76": 2.6}, "broken_bonds_angstrom": {"Si49–Si61": 3.24, "Si49–Si62": 2.84}}, {"eV_higher": 0.16, "net_spin_moment_mu_B": 0}]}}], "HSE06's levels beyond that range, without the electronic search, eV": {"−2/−3": 1.67}, "agreement_of_the_functionals": {"formation_energies_of_one_sign": "5 of 5"}, "run_times": ["r²SCAN relaxation in our DFT code, 28 runs (272 to 273 atoms): 68 to 1,390 s each on 16 vCPUs (AMD EPYC, Intel Xeon, Intel Xeon 6975P-C).", "search of the defect's forms with the learned potential PET-MAD, 2 runs (272 atoms): 467 to 550 s each on 16 vCPUs (AMD EPYC).", "r²SCAN single point with a search for lower states in our DFT code (273 atoms): 159 s on 16 vCPUs (AMD EPYC).", "r²SCAN rough single points on the proposed forms in our DFT code, 8 runs (272 atoms): 58 to 175 s each on 16 vCPUs (AMD EPYC, AMD EPYC 9755, Intel Xeon 6975P-C).", "r²SCAN relaxation in our DFT code, 40 runs (272 atoms): 12 to 33 s each on one H100.", "relaxations with a learned potential, and not DFT, 12 runs (272 atoms): 4 to 17 s each on one shared H100.", "r²SCAN single point with a search for lower states in our DFT code, 6 runs (272 atoms): 14 to 16 s each on one H100.", "HSE06 relaxation in our DFT code (273 atoms): 340 s on 16 vCPUs (AMD EPYC).", "HSE06 single point with a search for lower states in our DFT code (273 atoms): 35 s on one H200.", "HSE06 relaxation in our DFT code, 16 runs (272 to 545 atoms): 15 to 92 s each on one H100.", "HSE06 single point with a search for lower states in our DFT code, 12 runs (272 atoms): 35 to 74 s each on one H100.", "HISS single point with a search for lower states in our DFT code, 5 runs (272 atoms): 52 to 66 s each on one H100.", "HISS single point with a search for lower states in our DFT code (273 atoms): 85 s on one H200.", "TASK single point with a search for lower states in our DFT code, 5 runs (272 atoms): 12 to 16 s each on one H100.", "TASK single point with a search for lower states in our DFT code (273 atoms): 125 s on 16 vCPUs (AMD EPYC).", "HSE06 relaxation in our DFT code (546 atoms): 43 s on one H200."]}